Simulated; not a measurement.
{"formula": "CsTlGa2Br8", "space_group": "R-3", "property": "effective masses", "method": {"name": "r²SCAN+rVV10 without spin–orbit coupling or phonons, as the bare bands' conductivity masses, averaged over each edge's carriers at 300 K", "program": "The DFT code and BoltzTraP2 26.3.1", "known_error": "In our tests against HSE06 with spin–orbit coupling, r²SCAN's mean masses were 8% off for the electrons of 12 semiconductors and 13% off for the holes of nine, which were mostly too light."}, "notes": ["A carrier's mass is the harmonic mean over directions.", "The distance to the next band is the least at one k-point, among the states within 0.1 eV of the edge.", "Spin–orbit coupling on its heavy atoms can change the masses markedly.", "Coordinates of k are in the reciprocal axes of the conventional cell.", "The remaining notes are on the crystal's structure and ground state.", "Without spin–orbit coupling, the gap in r²SCAN+rVV10 of a halide of Tl or Pb is typically about 10% too narrow.", "With spin–orbit coupling a gap in r²SCAN+rVV10 is usually too narrow, so it needn't be nearer the real one than the gap without."], "values": {"electron_mass_mₑ": 0.55, "electron_masses_by_direction_mₑ": {"in the ab plane": 0.48, "along c": 0.8}, "electron_density_of_states_mass_mₑ": 0.54, "effective_density_of_conduction_states_at_300_K_per_cm3": 1e+19, "conduction_bottom_at": "zone-boundary point k = (0, 0, 1.5)", "distance_to_the_next_conduction_band_eV": 0.6, "hole_mass_mₑ": 2.4, "hole_masses_by_direction_mₑ": {"in the ab plane": 1.8, "along c": 7.5}, "hole_density_of_states_mass_mₑ": 6.8, "effective_density_of_valence_states_at_300_K_per_cm3": 4.5e+20, "valence_top_at": "near k = (0.12, 0.12, 0.07)", "distance_to_the_next_valence_band_eV": 0.28}, "structure": {"cell": {"a": 7.029, "c": 29.467}, "sites": [["Cs", "3a", 0, 0, 0], ["Tl", "3b", 0, 0, 0.5], ["Ga", "6c", 0, 0, 0.2567], ["Br", "6c", 0, 0, 0.3359], ["Br", "18f", -0.0054, 0.3871, 0.4368]], "relaxed_in": "r²SCAN+rVV10", "starting_structure": "a calculated one from the Alexandria database"}, "ground_state": {"method": "r²SCAN+rVV10", "program": "dft", "energy_above_hull_meV_per_atom": 11, "magnetic_order": "none"}, "run_times": {"this_property": ["r²SCAN+rVV10 single point with band energies, 5 runs (12 atoms, 25 k-points): from 8 s (bands at 35 k-points) to 28 s (bands at 320 k-points) on 16 vCPUs, summing to 80 s.", "r²SCAN+rVV10 single point with band energies (12 atoms, 25 k-points, bands at 1 k-point): 9 s on 4 vCPUs (Intel Xeon).", "BoltzTraP2, band interpolation and Boltzmann transport (12 atoms, 7 bands, 520 irreducible k-points): 8 s on 4 vCPUs (AMD EPYC).", "Together these used 22 vCPU-minutes."]}}